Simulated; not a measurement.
{"formula": "KAc2CuO5", "space_group": "P4/mbm", "property": "orbital make-up of the electronic states", "method": {"name": "r²SCAN, with Löwdin's projections of the states", "program": "our DFT code", "known_error": "In our tests on 61 crystals, our DFT code and VASP agreed within 0.05 eV on a centre and 1 point on a share nine times in ten, but another choice of orbitals often changes a share by 10 to 60% of itself, and typically moves a centre by 0.1 eV, or by 0.3 for an early metal's d and 0.7 for a metal's p."}, "notes": ["Our DFT code projects the states on free atoms' orbitals, made orthogonal by Löwdin's method, and our own script averages over energy, so counts and shares are approximate.", "A shell's centre is the mean energy of the middle 80% of its filled states, over all its element's atoms, and its marks are the means around their 10% and 90% points. Its count includes its share of the bonds, so a formally empty shell has one too.", "What a shell has below the lowest energy that is counted, as in the 2s bands of N, O and F, is left out, so its count can be short.", "Energies are from the valence-band top, and states are counted down to −12 eV, or −17 for K 3p. A shell may have gaps between its marks, so its centre is a mean and needn't be a level. Weight in a distant band can pull a mark far out, and the centre too.", "The shares of the highest filled and the lowest empty state are means over any states that are degenerate with them. Those within 0.3 eV can differ, since a flatter band nearby can outweigh that state.", "The rest of the states lies in shells that aren't named, such as most elements' outer s, or in no orbital, as between the atoms. Most metals' empty p shells aren't projected on, so their neighbours' counts and shares take in part of that weight.", "The d shell of Ac is wide enough to take in part of the neighbours' states, so its weight in the filled states can be too high.", "The f shell of Ac is empty in the free atom, so its count is mixed in from other states, and its weight in the filled states depends much on the projection.", "The values leave out spin–orbit coupling.", "The remaining notes are on the crystal's structure and ground state.", "In our tests on oxides and fluorides of Cu or Ag that is beyond divalent, the gap in r²SCAN was typically 45 to 65% narrower than HSE06's, which may itself be too wide."], "values": {"filled_shells": {"K 3p": {"electrons_per_atom": 5.9, "centre_eV": -12.56, "lower_mark_eV": -12.8, "upper_mark_eV": -12.4}, "Cu 3d": {"electrons_per_atom": 9.0, "centre_eV": -3.39, "lower_mark_eV": -4.9, "upper_mark_eV": -1.2}, "Ac 6d": {"electrons_per_atom": 1.1, "centre_eV": -2.18, "lower_mark_eV": -4.4, "upper_mark_eV": -0.9}, "Ac 5f": {"electrons_per_atom": 0.4, "centre_eV": -1.65, "lower_mark_eV": -4.0, "upper_mark_eV": -0.5}, "O 2p": {"electrons_per_atom": 4.8, "centre_eV": -1.84, "lower_mark_eV": -4.3, "upper_mark_eV": -0.5}}, "shares_within_0.3_eV_of_the_valence_band_top_percent": {"O 2p": 85, "Ac 5f": 4, "Ac 6d": 3, "Cu 3d": 2, "the rest": 6}, "shares_within_0.3_eV_of_the_conduction_band_bottom_percent": {"O 2p": 53, "Cu 3d": 35, "Ac 6d": 4, "Ac 5f": 2, "the rest": 7}, "shares_of_the_highest_filled_state_percent": {"O 2p": 86, "Ac 5f": 4, "Ac 6d": 2, "Cu 3d": 1, "the rest": 7}, "shares_of_the_lowest_empty_state_percent": {"O 2p": 51, "Cu 3d": 35, "Ac 6d": 4, "Ac 5f": 2, "the rest": 8}}, "structure": {"cell": {"a": 7.135, "c": 5.725}, "sites": [["K", "2a", 0, 0, 0], ["Cu", "2d", 0, 0.5, 0], ["Ac", "4h", 0.182, 0.682, 0.5], ["O", "2b", 0, 0, 0.5], ["O", "8k", 0.3748, 0.8748, 0.2318]], "relaxed_in": "r²SCAN", "starting_structure": "a calculated one from the Alexandria database"}, "ground_state": {"method": "r²SCAN", "program": "our DFT code", "energy_above_hull_meV_per_atom": 7, "magnetic_order": "none"}, "notes_on_the_results": {"notes": ["The highest energy at which K 3p holds most of the states is −12.44 eV, with no empty range between that and the next filled states."]}, "run_times": {"this_property": ["Our DFT code, r²SCAN single point with density of states (18 atoms, 80 k-points, 640-point k-mesh for the density of states): 55 s on 16 vCPUs (Intel Xeon)."]}}